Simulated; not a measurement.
{"formula": "TlAsS2", "space_group": "P2_1/c", "property": "relaxed structure and ground state", "method": {"name": "r²SCAN", "program": "VASP 6.6.1", "in_general": "The crystal is relaxed with density functional theory in VASP, a plane-wave PAW code, using r²SCAN, a meta-GGA functional, with spin. DFT starts from a learned potential's guess (PET-MAD or PET-OMat) where that lies near the starting structure, and from the starting structure too where the guess goes far. A few collinear magnetic orders are tried wherever a moment survives, and the relaxation keeps the starting symmetry unless such an order lowers it. All this is at 0 K, for perfectly ordered crystals, without zero-point energy, spin–orbit coupling, a Hubbard U or long-range dispersion forces. VASP gives the energies, forces and stresses, and our own optimiser moves the atoms and the cell, with the stress corrected for the finite cutoff.", "caveats": ["Spin–orbit coupling, which is left out, may narrow this gap. In our tests on 202 insulators with thallium, pooled over methods from PBE and r²SCAN to hybrids and G₀W₀, it took 0.15 eV off the gap in the median, and up to 1.0."]}, "structure": {"cell": {"a": 6.205, "b": 11.49, "c": 12.595, "beta": 104.86}, "sites": [["Tl", "4e", 0.1607, 0.1825, 0.0544], ["Tl", "4e", 0.2664, 0.5577, 0.8947], ["As", "4e", 0.2276, 0.6643, 0.1981], ["As", "4e", 0.4664, 0.0902, 0.8606], ["S", "4e", 0.1899, 0.5584, 0.65], ["S", "4e", 0.2717, 0.0364, 0.6834], ["S", "4e", 0.281, 0.6856, 0.3751], ["S", "4e", 0.4253, 0.2122, 0.328]], "relaxed_in": "r²SCAN", "starting_structure": "a measured one from the Crystallography Open Database", "before_relaxation": {"space_group": "P2_1/c", "cell": {"a": 6.114, "b": 11.313, "c": 12.296, "beta": 104.21}, "sites": [["Tl", "4e", 0.1628, 0.1879, 0.0523], ["Tl", "4e", 0.2644, 0.5557, 0.8989], ["As", "4e", 0.227, 0.6649, 0.1948], ["As", "4e", 0.466, 0.0863, 0.8647], ["S", "4e", 0.188, 0.557, 0.651], ["S", "4e", 0.271, 0.039, 0.683], ["S", "4e", 0.285, 0.689, 0.378], ["S", "4e", 0.425, 0.212, 0.333]]}}, "values": {"volume_Å3_per_atom": 27.12, "density_g_per_cm3": 5.26, "formation_energy_eV_per_atom": -0.334, "cohesive_energy_eV_per_atom": 3.03, "band_gap_eV": 1.93, "least_direct_gap_eV": 2.01, "magnetic_order": "none"}, "measured": ["Measured at an unlisted temperature: a = 6.114 Å, b = 11.313 Å, c = 12.296 Å and β = 104.21° (Balić-Žunić et al., Neues Jahrbuch für Mineralogie, Abhandlungen 168, 213, 1995; COD 9011731). The relaxed volume is 5.3% larger. In the measured cell, the relaxed fractional coordinates put every atom within 0.07 Å of its measured place."], "notes_on_the_results": {"notes": ["Relaxed TlAsS₂: space group P2_1/c, 32 atoms in the primitive cell, 27.12 Å³ per atom, 5.26 g/cm³", "Neighbours: Tl1 has 6 S at 3.01 to 3.60 Å [1 more S at 3.83 Å]. Tl2 has 5 S at 2.96 to 3.42 Å and 1 Tl at 3.64 Å [1 more S at 3.78 Å]. As1 and As2 have 3 S at 2.18 to 2.34 Å [AsS₃ trigonal pyramid]. S1 and S3 have 1 As at 2.18 to 2.20 Å and 3 Tl at 2.96 to 3.35 Å. S2 has 2 As at 2.33 and 2.34 Å (103° apart) and 3 Tl (1 at 3.24, 1 at 3.27 and 1 at 3.60 Å). S4 has 2 As at 2.31 and 2.33 Å (101° apart) and 2 Tl at 3.42 and 3.43 Å. The shortest Tl–As distance is 3.61 Å.", "DFT ends in this structure both from the starting structure and from a learned potential's guess.", "Formation energy: −0.334 eV per atom, from hcp Tl (space group P6_3/mmc), black As (space group Cmce, not its usual form) and orthorhombic S₈ (space group Fddd).", "Magnetism: no moments survive from a start with parallel spins.", "Band gap (r²SCAN): 1.93 eV, indirect, from a point near k = (0.44, 0, −0.52) to Γ. The least direct gap is 2.01 eV, at a point near k = (0.43, 0.13, 0.25). Spin–orbit coupling, which is left out, may narrow this gap. In our tests on 202 insulators with thallium, pooled over methods from PBE and r²SCAN to hybrids and G₀W₀, it took 0.15 eV off the gap in the median, and up to 1.0. Here k is in the reciprocal axes of the conventional cell."]}, "run_times": {"this_calculation": ["The learned potential PET-MAD, first guess at the structure, which DFT may not use (32 atoms): 12 s on 4 vCPUs (Intel Xeon).", "VASP, r²SCAN single point, 2 runs (32 atoms, 6 k-points, spin-polarised, light settings): 4.2 to 8.1 min each on 16 vCPUs.", "The learned potential PET-OMat, finite-difference Hessian to precondition DFT's relaxation, 3 runs (32 atoms): 13 to 17 s each on 4 vCPUs (Intel Xeon), summing to 46 s.", "VASP, r²SCAN relaxation, 2 runs (32 atoms, 6 k-points): 12 min (5 steps) and 24 min (6 steps) on 16 vCPUs.", "VASP, r²SCAN relaxation (32 atoms, 24 k-points, 3 steps): 18 min on 32 vCPUs (AMD EPYC).", "VASP, r²SCAN single point with band energies (32 atoms, 12 k-points, bands at 152 k-points): 67 min on 16 vCPUs (AMD EPYC).", "Together these used 41 vCPU-hours."]}}